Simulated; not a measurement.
{"film": "amorphous In–Ga–Zn oxide (In:Ga:Zn = 10:1:1)", "defect": "one added H", "method": "Plane-wave PAW DFT in VASP 6.6.1, with the potentials In_d, Ga_d_GW, Zn, O and H, at 450 eV, in a periodic amorphous cell of about 72 metal atoms, made self-consistent at the one k-point (¼, ¼, ¼). Each run begins with a rough one in PBEsol, which in a charged cell gives a BRMIX warning, as it starts from neutral atoms. Every run is a single point at a structure that r²SCAN relaxed in our DFT code, in a cell that a learned potential had quenched. A defect's structure is a minimum from a search about one site. It needn't be the lowest there, nor its charge the stable one. The cell has one defect for about 100 O, and a uniform background cancels any charge. Its O are matched to the perfect film's by the least movement, which also names any vacant site, and a distance from the defect is from the nearest of that site and its H. r²SCAN and LAK are meta-GGAs, and HSE06 is a screened hybrid. A quadrupole coupling, as NMR sees it, is C_Q = eQV_zz/h, where V_zz is the largest principal value in size of the electric field gradient at the nucleus, with the atoms at rest and no spin. η is that tensor's asymmetry, from 0 to 1, and near 1 the sign of C_Q means little. Q is 2.85783 for ²H, −25.58 for ¹⁷O, 772 for ¹¹⁵In, 107 for ⁷¹Ga and 122 for ⁶⁷Zn, in mb (Pyykkö, Mol. Phys. 116, 1328, 2018), the last good to 8%. The cores are frozen, so their polarisation is left out. The atoms described are any H, any hydroxyl's O, the nearest metal to any H on metal and, where electrons are trapped, the nearby metal or pair of metals whose spheres gain most s electrons in r²SCAN. Beside an H, those must also match the metals that hold the electrons in our DFT code. If that leaves no O or no metal, the most changed one is added, which is that within 4 Å whose 1s level the defect moves most, up or down. In, Ga and Zn count as bonded to O within 2.65, 2.35 and 2.5 Å, and to H within 2.45, 2.2 and 2.25, and H to O within 1.3.", "film's_making": "The film is modelled by 7 cubic, periodic and stoichiometric cells of 177 atoms, with no surface and no hydrogen of their own. A learned potential cooled each from a melt, at 30 K/ps from 1,900 to 700 K, at no pressure. Most compositions were cooled more slowly, but those like this one then tend to crystallise. 1 more of this film's cells was dropped for beginning to crystallise. r²SCAN relaxed the cells to zero pressure, though a cube keeps a shear stress of about 1 GPa, and aged them: it put a vacancy (neutral, and +2) or a proton at each O, or a hydride beside each metal atom, relaxed, undid that and relaxed again, and kept any form that was over 0.04 eV lower with no O–O or metal–metal bond. A wider search can still find lower ones. A sputtered or ALD film isn't made so, and its structure may differ.", "known_errors": "Against PySCF's r²SCAN with all electrons in 11 small molecules, the gradients at In, Ga and Zn were on average 10 to 12% too small with the usual potentials, and 2 to 4% with semicore ones, which free the next s and p shells. With either they were about 4% too small at O, and 3% too large at H. In four cells of amorphous InGaZnO₄, semicore potentials raised In's by 10%, Ga's by 9% and Zn's by 4%. No value here is corrected for that. In five defects' cells with the usual potentials, a cutoff of 600 eV or four k-points moved an element's in r²SCAN by under 1% on average. No larger cell was tried, and no second code has repeated a film.", "lab_check": "Against seven measured couplings of Zn, Ga and O in crystalline oxides and hydroxides, r²SCAN's median miss was 20%, which misses our bar of 15%, LAK's 20% and HSE06's 18%. r²SCAN's were 20 to 26% too small at three Ga, 43% at the one Zn, and up to 17% too large at three O. With semicore potentials, which we tried afterwards, its median miss was 18%. We found none at In or H, or in a film.", "series": "Quadrupole couplings: added H atoms in amorphous In–Ga–Zn oxide (In:Ga:Zn = 10:1:1)", "cell": {"name": "cell 3, site 150", "atoms_with_no_defect": "In60 Ga6 Zn6 O105", "side_Å": 13.24, "film's_density_g/cm³": 6.57}, "charge": "−1", "hydrogen_is": "a hydroxyl", "atoms_within_4_Å_of_the_defect_or_described_below,_by_their_numbers_in_this_cell,_xyz_in_Å": "H 177: 0.00 0.00 0.00; O 154: -0.53 0.82 -0.04; O 127: 1.21 -1.15 0.87; Zn 68: 0.13 -2.26 -0.40; Ga 65: -2.11 0.46 -1.01; O 102: -1.41 -1.22 -1.70; In 41: 0.67 0.15 2.47; In 13: 0.94 2.40 -0.36; O 164: 1.28 -1.72 -1.83; In 26: 2.81 -0.44 -0.29; O 133: -1.28 -0.70 2.54; O 150: 2.40 1.29 -1.26; O 147: 1.25 2.04 1.87; O 161: -1.52 -2.87 0.41; O 170: -3.52 -0.26 0.05; O 134: -2.84 2.25 -0.13; In 22: -0.12 -1.29 -3.40; O 82: 0.65 0.66 -3.60; In 38: -2.91 -1.74 1.58; O 77: -2.37 1.18 -2.71; O 86: -0.25 3.38 -1.71; O 78: 3.63 0.46 1.47; In 49: -1.70 3.52 1.24", "about_this_form": ["In r²SCAN this form's highest filled level lies over the conduction edge or within 0.3 eV of it, so in a larger cell the band may take its electrons.", "The perfect film here is a lower form of the cell, to which the search for this defect led.", "Its H is bonded as at charge +1, and metals nearby trap the two further electrons. Except in Ga-rich films with no In, such forms nearly always lie over their site's form at +1 in HSE06, even with the Fermi level at the conduction edge.", "The film doesn't go back once this defect is undone, so its changes include a lasting rearrangement."], "nuclei": [{"nucleus": "²H of atom 177", "is": "a hydroxyl's H", "neighbours_(and_how_many_O_each_metal_has)": "nearest O at 0.976 and 1.89 Å; its O has Ga at 1.89 Å (5 O), In at 2.18 Å (5 O)", "C_Q_MHz": {"r²SCAN": 0.258, "LAK": 0.257, "HSE06": 0.26}, "η": {"r²SCAN": 0.09, "LAK": 0.09, "HSE06": 0.09}}, {"nucleus": "¹⁷O of atom 154", "is": "a hydroxyl's O", "neighbours_(and_how_many_O_each_metal_has)": "Ga at 1.89 Å (5 O), In at 2.18 Å (5 O); H at 0.976 Å", "from_the_defect_Å": 0.98, "in_the_perfect_film": "Ga at 1.85 Å (5 O), In at 2.17 Å (5 O), In at 2.21 Å (6 O)", "moved_from_there_Å": 0.52, "in_the_perfect_film_in_r²SCAN": {"C_Q_MHz": 3.92, "η": 0.68}, "C_Q_MHz": {"r²SCAN": 5.88, "LAK": -5.89, "HSE06": 6.06}, "η": {"r²SCAN": 0.92, "LAK": 0.95, "HSE06": 0.87}}, {"nucleus": "¹¹⁵In of atom 49", "is": "a metal with a share of the trapped electrons", "neighbours": "O at 2.10, 2.19, 2.29 and 2.38 Å; nearest metal Ga at 3.05 Å", "from_the_defect_Å": 4.1, "in_the_perfect_film": "O at 2.09, 2.12, 2.16, 2.21, 2.31 and 2.31 Å; nearest metal In at 3.16 Å", "moved_from_there_Å": 0.94, "s_electrons_gained_in_r²SCAN": 0.22, "in_the_perfect_film_in_r²SCAN": {"C_Q_MHz": 190, "η": 0.8}, "C_Q_MHz": {"r²SCAN": 317, "LAK": 322, "HSE06": 335}, "η": {"r²SCAN": 0.86, "LAK": 0.94, "HSE06": 0.9}}], "other_atoms_within_4_Å": {"columns": "the atom (and its neighbours), its distance from the defect in Å, C_Q in MHz in the perfect film in r²SCAN, the same here in r²SCAN, LAK and HSE06, and η here in r²SCAN", "rows": ["O 127 (In3Zn) 1.89 1.93 1.57 1.46 1.67 0.23", "Zn 68 (5 O) 2.29 20.1 -28.4 -28.7 -29.4 0.56", "Ga 65 (5 O) 2.38 -12.5 -8.6 -8.6 -8.9 0.59", "O 102 (In2GaZn) 2.52 2.40 3.53 3.35 3.70 0.47", "In 41 (5 O) 2.57 -307 278 274 292 0.88", "In 13 (5 O) 2.60 -280 -167 -164 -178 0.67", "O 164 (In3Zn) 2.82 2.60 2.59 2.36 2.78 0.48", "In 26 (5 O) 2.86 231 203 202 215 0.51", "O 133 (In4) 2.93 -1.93 -1.69 -1.57 -1.80 0.36", "O 150 (In2Zn) 3.00 4.95 4.95 4.56 5.20 0.22", "O 147 (In4) 3.03 1.75 2.00 1.85 2.21 0.89", "O 161 (In3Zn) 3.27 -1.38 1.69 1.59 1.77 0.85", "O 170 (In3Ga) 3.52 -2.90 -2.95 -2.88 -3.00 0.88", "O 134 (In3Ga) 3.63 -2.69 1.68 1.58 -1.85 0.92", "In 22 (6 O) 3.64 -124 -122 -121 -128 0.93", "O 82 (In2Zn) 3.72 4.89 5.56 5.16 5.82 0.22", "In 38 (6 O) 3.74 152 121 119 129 0.97", "O 77 (In2Ga) 3.79 4.94 5.86 5.54 6.09 0.48", "O 86 (In2Ga, was In3Ga) 3.80 4.79 5.79 5.45 6.15 0.38", "O 78 (In3) 3.95 4.25 5.12 4.65 5.45 0.36"]}, "run_times": ["r²SCAN ground state, with core levels and field gradients, in VASP, 2 runs (177 to 178 atoms): 689 to 760 s each on 16 vCPUs (AMD EPYC, Intel Xeon).", "LAK ground state, with core levels and field gradients, in VASP (178 atoms): 1,011 s on 16 vCPUs (AMD EPYC).", "HSE06 ground state, with core levels and field gradients, in VASP (178 atoms): 4,226 s on 16 vCPUs (AMD EPYC)."]}